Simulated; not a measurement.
{"formula": "Fe3(PO4)2(OH)2", "space_group": "P2_1/c", "property": "effective masses", "method": {"name": "r²SCAN+U without spin–orbit coupling or phonons, as the bare bands' conductivity masses, averaged over each edge's carriers at 300 K", "program": "The DFT code and BoltzTraP2 26.3.1"}, "notes": ["A carrier's mass is the harmonic mean over directions.", "The distance to the next band is the least at one k-point, among the states within 0.1 eV of the edge.", "The moments are held in their order, which a real crystal may have lost at 300 K. Another order, even of nearly the same energy, can halve or double a heavy mass.", "Values are capped at 50 mₑ. A heavier mass is only rough, and the interpolation's noise can make it far too light.", "These masses can depend strongly on the U, and with the same U two codes differed by a quarter in one of our tests. Real carriers in such a crystal may hop as small polarons, which are left out.", "Coordinates of k are in the reciprocal axes of the conventional cell.", "The remaining notes are on the crystal's structure and ground state.", "In our tests on oxides, the gap in r²SCAN with a U missed measured ones by 0.5 eV on average, and was about as often too wide as too narrow.", "r²SCAN+U can choose the wrong magnetic order, or give one to a crystal that really has none."], "caution": "Some of these results are doubtful; see the notes after them.", "structure": {"cell": {"a": 7.226, "b": 7.6, "c": 7.52, "beta": 119.88}, "sites": [["Fe", "2a", 0, 0, 0], ["Fe", "4e", 0.2675, 0.2312, 0.4907], ["H", "4e", 0.3943, 0.0633, 0.2966], ["P", "4e", 0.2467, 0.6091, 0.2417], ["O", "4e", 0.0518, 0.7258, 0.1053], ["O", "4e", 0.1804, 0.0185, 0.8606], ["O", "4e", 0.2641, 0.1348, 0.2377], ["O", "4e", 0.3179, 0.5008, 0.1145], ["O", "4e", 0.4301, 0.7264, 0.3885]], "relaxed_in": "r²SCAN+U (U = 2.5 eV on Fe)", "starting_structure": "a measured one from the Crystallography Open Database"}, "values": {"electron_mass_mₑ": 19, "electron_masses_by_direction_mₑ": {"along b": 12, "along a": 14, "normal to the ab plane": "over 50"}, "electron_density_of_states_mass_mₑ": 18, "effective_density_of_conduction_states_at_300_K_per_cm3": 2e+21, "conduction_bottom_at": "near k = (0.26, 0.31, 0.33)", "distance_to_the_next_conduction_band_of_its_spin_eV": 0.01, "hole_mass_mₑ": "over 50", "hole_masses_by_direction_mₑ": {"at 2° from the normal to the bc plane": "over 50", "along b": "over 50", "at 2° from c": "over 50"}, "hole_density_of_states_mass_mₑ": 21, "effective_density_of_valence_states_at_300_K_per_cm3": 2.4e+21, "valence_top_at": "zone-boundary point k = (0, 0.5, 0.5)", "distance_to_the_next_valence_band_of_its_spin_eV": 1.07}, "ground_state": {"method": "r²SCAN+U", "program": "dft", "energy_above_hull_meV_per_atom": 0, "magnetic_order": "antiferromagnetic"}, "notes_on_the_results": {"notes": ["The conduction band comes within 0.02 eV of its bottom at a point near k = (0.22, 0.33, 0.31) too.", "Electrons, whose edge lies at a point near k = (0.26, 0.31, 0.33): 11.8 mₑ along b, 13.9 along a and 320 normal to the ab plane, with a harmonic mean of 18.8. Their band comes within 0.02 eV of that edge at a point near k = (0.22, 0.33, 0.31), where the gap counts as direct. Their density-of-states mass, with all bands and valleys, is 18.3 mₑ. At the edge's own wavevector, the next band of its spin lies 0.14 eV higher. Among the states within 0.1 eV of the edge, that vertical distance falls to about 0.01 eV.", "The valence band comes within 0.02 eV of its top at a point near k = (0.22, 0.33, 0.31) too.", "Holes, whose edge lies at the zone-boundary point k = (0, 0.5, 0.5): 65 mₑ at 2° from the normal to the bc plane, 83 along b and 170 at 2° from c, with a harmonic mean of 91. Their band comes within 0.02 eV of that edge at a point near k = (0.22, 0.33, 0.31), where the gap counts as direct. Their density-of-states mass, with all bands and valleys, is 21.2 mₑ. At the edge's own wavevector, the next band of its spin lies 1.18 eV lower. Among the states within 0.1 eV of the edge, that vertical distance falls to about 1.07 eV."], "on_the_method": {"known_error": "We have no test on magnets or on bands as narrow as its electrons' and holes', whose masses depend strongly on the functional and the U, and whose real carriers often hop as small polarons."}}, "run_times": {"this_property": ["r²SCAN+U single point with band energies, 5 runs (34 atoms, 5×5×5 k-mesh, spin-polarised): from 43 s (bands at 1 k-point) to 1.8 min (bands at 320 k-points) on 16 vCPUs (AMD EPYC), summing to 7.0 min.", "BoltzTraP2, band interpolation and Boltzmann transport (34 atoms, 14 bands, 344 irreducible k-points): 6 s on 4 vCPUs (AMD EPYC).", "Together these used 1.9 vCPU-hours."]}}